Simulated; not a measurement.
{"formula": "TlMnAsI6", "space_group": "P312", "property": "effective masses", "method": {"name": "r²SCAN+U+rVV10 without spin–orbit coupling or phonons, as the bare bands' conductivity masses, averaged over each edge's carriers at 300 K", "program": "The DFT code and BoltzTraP2 26.3.1", "known_error": "We have no test on magnets, whose masses depend strongly on the functional and the U."}, "notes": ["A carrier's mass is the harmonic mean over directions.", "The distance to the next band is the least at one k-point, among the states within 0.1 eV of the edge.", "The masses are averaged over magnetic domains.", "Spin–orbit coupling on its heavy atoms can change the masses markedly.", "The moments are held in their order, which a real crystal may have lost at 300 K. Another order, even of nearly the same energy, can halve or double a heavy mass.", "These masses can depend strongly on the U, and with the same U two codes differed by a quarter in one of our tests. Real carriers in such a crystal may hop as small polarons, which are left out.", "The remaining notes are on the crystal's structure and ground state.", "In our tests on five chlorides and bromides, the gap in r²SCAN with a U was up to 1.5 eV too narrow.", "With spin–orbit coupling a gap in r²SCAN+U+rVV10 is usually too narrow, so it needn't be nearer the real one than the gap without.", "r²SCAN+U+rVV10 can choose the wrong magnetic order, or give one to a crystal that really has none."], "caution": "The crystal's structure or ground state is in some doubt; see the notes after the results.", "structure": {"cell": {"a": 7.412, "c": 7.409}, "sites": [["Tl", "1a", 0, 0, 0], ["Mn", "1d", "1/3", "2/3", 0.5], ["As", "1f", "2/3", "1/3", 0.5], ["I", "6l", -0.003, 0.366, 0.7255]], "relaxed_in": "r²SCAN+U+rVV10 (U = 1.7 eV on Mn)", "starting_structure": "a calculated one from the Alexandria database"}, "values": {"electron_mass_mₑ": 0.73, "electron_masses_by_direction_mₑ": {"in the ab plane": 0.86, "along c": 0.55}, "electron_density_of_states_mass_mₑ": 3.0, "effective_density_of_conduction_states_at_300_K_per_cm3": 1.3e+20, "distance_to_the_next_conduction_band_of_its_spin_eV": 0.0, "hole_mass_mₑ": 1.1, "hole_masses_by_direction_mₑ": {"in the ab plane": 1.4, "along c": 0.76}, "hole_density_of_states_mass_mₑ": 2.1, "effective_density_of_valence_states_at_300_K_per_cm3": 7.6e+19, "distance_to_the_next_valence_band_of_its_spin_eV": 0.18}, "ground_state": {"method": "r²SCAN+U+rVV10", "program": "dft", "energy_above_hull_meV_per_atom": 47, "magnetic_order": "antiferromagnetic"}, "notes_on_the_results": {"notes": ["The magnetic cell is twice as large as the crystal's primitive cell. That folds the bands, so the next band can be the same one, brought from another wavevector.", "The remaining notes are on the crystal's structure and ground state.", "The spins lie 7.4 Å or more apart and hardly couple, so they would be paramagnetic at all but the lowest temperatures.", "The ground state's band edges weren't searched for again with spin–orbit coupling, so its gap with that may be too wide."]}, "run_times": {"this_property": ["r²SCAN+U+rVV10 single point with band energies, 7 runs (18 atoms, 90 k-points, spin-polarised): from 39 s (bands at 2 k-points) to 8.3 min (bands at 320 k-points) on 16 vCPUs, summing to 29 min.", "BoltzTraP2, band interpolation and Boltzmann transport (18 atoms, 14 bands, 714 irreducible k-points): 11 s on 4 vCPUs (AMD EPYC).", "Together these used 7.7 vCPU-hours."]}}